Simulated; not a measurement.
{"formula": "Ag2CdSiSe2S2", "space_group": "C2", "property": "band gap under pressure", "method": {"name": "r²SCAN, from cells of slightly less and more volume with the shape and atoms relaxed, at 0 K", "program": "our DFT code", "known_error": "In our tests of r²SCAN on nine mostly stiff crystals without moments, the gap's dE/d ln V was on average 1.0 eV from the measured one and its dE/dP 7 meV per GPa, though a soft crystal's error per GPa can be many times that."}, "notes": ["The remaining notes are on the crystal's structure and ground state.", "r²SCAN puts Cu's and Ag's filled d levels too high, so such a compound's gap is typically 0.6 to 1.1 eV too narrow, and can close."], "caution": "Some of these results are doubtful; see the notes after them.", "values": {"gap_slope_with_pressure_meV_per_GPa": 56.3, "gap_slope_with_log_volume_eV": -3.15, "least_direct_gap_slope_with_log_volume_eV": null, "hydrostatic_bulk_modulus_GPa": 56.0}, "structure": {"cell": {"a": 13.061, "b": 5.675, "c": 5.685, "beta": 115.06}, "sites": [["Ag", "4c", 0.2498, 0, 0.2875], ["Cd", "2a", 0, 0.5184, 0], ["Si", "2b", 0, 0.0255, 0.5], ["Se", "4c", 0.1207, 0.7959, 0.8344], ["S", "4c", 0.1065, 0.2337, 0.3819]], "relaxed_in": "r²SCAN", "starting_structure": "a calculated one from the Open Quantum Materials Database"}, "ground_state": {"method": "r²SCAN", "program": "our DFT code", "energy_above_hull_meV_per_atom": 33, "band_gap_eV": 1.1, "magnetic_order": "none"}, "repeats": [{"of": "a calculation under pressure", "report": ["Where the record gives no value, any figure that this repeat has for it isn't a value either.", "This is VASP's calculation of the response to pressure, in r²SCAN, after the crystal was relaxed again.", "Under pressure: with 2% less and more volume (steps of 0.02 in ln V), and the shape and atoms relaxed, the pressure changes by +1.15 and −1.09 GPa, which is a bulk modulus of 55.9 GPa.", "The r²SCAN gap changes by +66 meV when squeezed and by −61 meV when stretched, so dE/d ln V is −3.16 eV and dE/dP is 56.6 meV per GPa.", "The least direct gap changes by +68 meV when squeezed and by −59 meV when stretched, so its dE/d ln V is −3.18 eV and its dE/dP is 56.8 meV per GPa.", "To allow for noise, this repeat takes a kink 1.5 times as large as a first run would. It may leave a strained cell's shape less fully relaxed, and doesn't refine its search for the band edges."], "run_times": {"this_calculation": ["The learned potential PET-OMat, finite-difference Hessian to precondition DFT's relaxation, 4 runs (8 atoms): 8 to 10 s each on 4 vCPUs, summing to 36 s."]}}], "notes_on_the_results": {"notes": ["With 2% less and more volume (steps of 0.02 in ln V), and the shape and atoms relaxed, the pressure changes by +1.16 and −1.09 GPa, which is a bulk modulus of 56.0 GPa. Each 1% of volume changes a by 0.35%, b by 0.35% and c by 0.31%, and the angles too.", "The r²SCAN gap changes by +66 meV when squeezed and by −60 meV when stretched, so dE/d ln V is −3.15 eV and dE/dP is 56.3 meV per GPa.", "The least direct gap changes by +69 meV when squeezed and by −58 meV when stretched. Those make no single slope. The squeezed side alone gives a dE/d ln V of −3.45 eV and the stretched side −2.89, and neither counts as a result."]}, "run_times": {"this_property": ["Our DFT code, r²SCAN relaxation in a fixed cell, 9 runs (8 atoms, 200 k-points): from 9 s (2 steps) to 29 s (5 steps) on 16 vCPUs (AMD EPYC), summing to 2.7 min.", "Our DFT code, r²SCAN single point with band energies, 3 runs (8 atoms, 48 k-points, bands at 50 k-points): 17 to 18 s each on 4 vCPUs (AMD EPYC), summing to 52 s.", "Together these used 47 vCPU-minutes."]}}